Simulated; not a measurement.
{"formula": "AgMgAsO4", "space_group": "I-4", "property": "point defect", "of": {"defect": "interstitial H"}, "method": {"name": "HSE06 supercell at one k-point, with the atoms held where r²SCAN left them after a search in PBEsol, and corrected for its size", "program": "VASP 6.6.1, with our DFT code for the band gap and the permittivities, and pydefect 0.10.1 for the correction"}, "notes": ["Charges from +1 to −1 were calculated, in a supercell of 56 atoms whose images lie 10.5 Å apart. There, at one mean-value k-point, away from Γ, VASP relaxed eleven defect structures with PBEsol, and then, with r²SCAN, the best at each charge that the defect held. A relaxation stops, often at its first step in the second functional, once it is predicted to gain under 4 meV more in the first or 8 meV in the second, and that gain is counted. One that runs out of steps may have up to 50 meV left. The size correction (after Kumagai and Oba) uses a static permittivity of 5.5 to 7.8 by axis.", "Only its likeliest places were calculated, so a lower one may have been missed. Only the nearest neighbours are listed, so longer bonds may be left out.", "The remaining notes are on the crystal's structure and ground state.", "r²SCAN puts Cu's and Ag's filled d levels too high, so such a compound's gap is typically 0.8 to 1.5 eV too narrow, and can close."], "caution": "Some of these results are doubtful; see the notes after them.", "values": {"host_band_gap_eV": 3.52, "stable_charges": null, "transition_levels": [{"charges": "+1/-1", "above_valence_band_eV": null, "below_conduction_band_eV": null}]}, "structure": {"cell": {"a": 5.25, "c": 7.857}, "sites": [["Ag", "2a", 0, 0, 0], ["Mg", "2b", 0, 0, 0.5], ["As", "2c", 0, 0.5, 0.25], ["O", "8g", 0.1494, 0.2806, 0.3713]], "relaxed_in": "r²SCAN", "starting_structure": "a calculated one from the Alexandria database"}, "ground_state": {"method": "r²SCAN", "program": "our DFT code", "energy_above_hull_meV_per_atom": 55, "magnetic_order": "none"}, "notes_on_the_results": {"notes": ["VASP then ran HSE06 on four of the defect's structures and on the perfect cell, with the atoms held. Those are the states that were stable in r²SCAN or might become so, and the hybrid hasn't tested any other charge. The valence-band top is the perfect cell's highest level, moved by r²SCAN's step from its k-point to the true top, and the gap of 3.5 eV is HSE06's by our DFT code.", "As the Fermi level rises through the gap, the defect's charge seems to go from +1 to −1. (+1/−1) isn't settled: at a charge of 0, the study in r²SCAN, with self-interaction taken out, traps its electron, and the hybrid binds it less than that study does, and by under 0.6 eV if at all, on a structure from that study. Whatever that state's energy, the charges +1 and −1 cross 2.67 eV above the valence-band top and 0.85 eV below the conduction-band bottom, so the donor level is at least that deep. The charge of −1 may not be stable at all, since the state at a charge of 0 may lie lower.", "Counting from the valence-band top, the study from r²SCAN's energies, in the same gap, has (+1/0) at 2.46 eV; (0/−1) at 2.55 eV. That study's energy at a charge of 0 isn't plain r²SCAN's, whose self-interaction tends to spread a carrier. The trapped electron's energy is taken from its orbital, as calculated in the same structure without that carrier. Not all of that study's levels are settled.", "At a charge of +1, it has 1 O at 0.99 Å. At a charge of −1, it has 1 O at 0.98 Å, and one O atom has moved 1.2 Å towards it.", "With self-interaction taken out, the study in r²SCAN traps an electron 1.06 eV from the conduction-band bottom, at a charge of 0. Methods can differ by half an eV or more on such a carrier, even on one structure.", "In r²SCAN the lowest state at a charge of −1 came from the proton's own structure, and lies 1.26 eV below the best from the other starting structures. From +1 to that state the H stays bonded to O, and one As–O bond lengthens from 1.82 to 2.67 Å.", "These further numbers aren't settled. A state at a charge of 0 isn't counted, since a carrier is bound less than in r²SCAN with its self-interaction taken out. If it is counted, then by HSE06's own states, at +1, 0 and −1, the metastable (+1/0) lies 0.30 eV below the conduction-band bottom.", "HSE06 often makes so wide a gap too narrow, by a few tenths of an eV or, in the widest, by over 2 eV, so levels may lie further from one edge or both than is given, and one just inside the true gap may be missed."], "on_the_method": {"known_error": "This sort of defect wasn't checked systematically, but donors' levels deeper than 0.1 eV were 0.3 eV from measured ones on average, and anion vacancies' 0.5 eV."}}, "run_times": {"this_property": ["Our DFT code, r²SCAN single point (7 atoms, 72 k-points): 6 s on 4 vCPUs (AMD EPYC).", "Our DFT code, HSE06 single point with band energies (7 atoms, 5×5×5 k-mesh, bands at 1 k-point): 24 s on 16 vCPUs (AMD EPYC).", "Our DFT code, r²SCAN single point with band energies (7 atoms, 6×6×6 k-mesh, bands at 4 k-points): 8 s on 4 vCPUs (AMD EPYC).", "Our DFT code, r²SCAN DFPT Γ-point phonons, permittivity and Born charges with their ground state (7 atoms, 5×5×5 k-mesh, further k-points of its own for the field's response): 15 s on 16 vCPUs (AMD EPYC).", "pydefect, finite-size charge corrections, 18 runs: 2 to 3 s each on 4 vCPUs, summing to 38 s.", "Its runs, timed or not, include those on the perfect crystal, and the semilocal search for the defect's structures."]}}